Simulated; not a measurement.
{"film": "amorphous In–Ga–Zn oxide (In:Ga:Zn = 1:3:6)", "defect": "a doubly ionised oxygen vacancy", "series": "Oxygen vacancies in whole cells of amorphous In–Ga–Zn oxides, from film to film", "method": "Plane-wave PAW DFT in our DFT code, at the one k-point (¼, ¼, ¼) and at the film's own fixed lattice. r²SCAN found the structures, with the middle of a smooth cutoff at 330 eV in the searches and then at 540 eV. HSE06, DD-PBE0 and HISS are single points at those structures, at 510 eV. DD-PBE0 has 1/ε∞ = 0.288 of exact exchange, by the film's calculated ε∞, and HISS is a double range-separated hybrid. An even number of electrons was relaxed without spin, and then tested for a lower magnetic state in r²SCAN, but not in the hybrids. \"HSE06, relaxed\" has each structure converged again in HSE06. The search alone was at the k-point (½, ½, ½). A site is named by the metals about its O in the perfect film. A vacancy's site is the O's place that is left over when all O are matched to those by the least movement. The vacancy was relaxed at every O, and again with each near O halfway into it. Further starts came from a learned potential, which relaxed nine hard shakes at every O, and annealed the 16 lowest sites for 16 ps at up to 900 K. The neutral vacancy was relaxed at every O and about the lowest ionised forms, with metals drawn together, but had no anneal of its own, which may raise the level. A neutral form counts only if it keeps its electrons, though one that gives them to the conduction band may lie lower. A minimum or a hop wasn't kept if its atoms that move over 0.5 Å (16 or more, for a neutral form) form a chain across the cell, and so join their own images. A glass can relax for good when it's disturbed. So at low or limiting minima the defect was undone and the film relaxed, and any gain of over 0.05 eV was added back there, and at each minimum that is nearer to that film than to the first. That test can miss a gain, so a low site may still owe some of its depth to one. It can also find a gain that a form hadn't taken, which puts that form too high. A vacancy's O was put back in its own place and in other holes, 24 of them for the lowest sites. A minimum's chain across the cell was counted from the first film. But once the search had ended, up to two refused minima of charge +2 were tested further, if they lay over 0.05 eV under the lowest and had no chain as counted from a film that had relaxed for good. Each was kept if it stayed that low after more tests for a gain, and also after allowing for its change against plain vacancies in a cell four times as large. A gain that those tests found was also added back at any kept minimum that is nearer to its film than to every earlier one. The table's energies are r²SCAN single points at 540 eV on the search's structures. An O's lowest minimum may also be one that the search for hops came upon, and the low sites were searched hardest. The cell's lowest were relaxed again at 540 eV. A linear fit of ours, of the hybrids' energies to interatomic distances, then picked any further minima of charge +2 that a hybrid might put under the lowest, and up to three of those were converged too. One was passed over if it lay in another relaxed film, or if its own or a neighbour's undoing showed a gain in r²SCAN, or by that fit one of over half its depth in a hybrid. No value is the fit's. A formation energy has the Fermi level at the same method's conduction edge, with the atoms at rest, counts O from ½O₂ and H from ½H₂, and has Kumagai and Oba's correction for a charge's images, as the mean over the cell's converged structures at that charge. The level is the Fermi level at which the lowest forms that were found at the two charges tie, wherever they lie in the cell. It's counted from that edge, so one in the gap is negative. Lengths, charges and harmonic wavenumbers are r²SCAN's. In, Ga and Zn count as bonded to O within 2.65, 2.35 and 2.5 Å, and to H within 2.45, 2.2 and 2.25. A bond to O is broken or made if it passes that by 0.15 Å on both sides.", "film's_making": "The film is modelled by 8 cubic, periodic and stoichiometric cells of 154 atoms, with no surface and no hydrogen of their own. A learned potential cooled each from a melt, at 10 K/ps from 1,900 to 700 K, at no pressure. r²SCAN relaxed the cells to zero pressure, though a cube keeps a shear stress of about 1 GPa, and aged them: it put a vacancy (neutral, and +2) or a proton at each O, or a hydride beside each metal atom, relaxed, undid that and relaxed again, and kept any form that was over 0.04 eV lower with no O–O or metal–metal bond. A wider search can still find lower ones. A sputtered or ALD film isn't made so, and its structure may differ.", "known_errors": "In six cells of different compositions, r²SCAN's search for the ionised vacancy went on with more starts at every O, about 65% more hops and a longer anneal at 1,000 K, which lowered the lowest site in two, by 0.05 and 0.15 eV (2 and 10% of the long-range barrier). None of those cells was of lowered density. A minimum that is nearer to several relaxed films than to the first takes the greatest of their gains, which may be too much. At the search's own sites every method takes r²SCAN's gain, which the lowest has in about a third of the cells. Some of a site's depth in a hybrid may be a gain of the film's that r²SCAN lacks. The remaining tests were of defects at single sites in such films. Forms in five compositions were relaxed again in cells eight times as large, in r²SCAN at the lower cutoff and with no new search. Some bare vacancies then gave their electrons to the band, and fell by 0.4 to 1.5 eV (30% of r²SCAN's gap or more), so the small cell can hold forms that a film wouldn't. They were all three neutral ones whose filled level lay within 0.3 eV of the conduction edge, three of 13 from there to 0.7, and seven of nine at +1 within 0.6, but none of 13 deeper forms. With electrons kept at the defect, 39 levels moved by 0.05 eV (root mean square; 4% of that gap), and 81 formation energies by 0.06, but 20 others, in which more than five atoms move over 0.5 Å, by 0.18 (15%). At the same structures, 16 r²SCAN levels differed in VASP by 0.04 eV, and 40 formation energies by 0.07 (root mean squares; 3 and 5% of the gap). From each method's conduction edge, 29 levels lay on average 0.57 eV higher in r²SCAN than in the RPA with G₀W₀'s edge, and 0.40 higher in HSE06 (19 and 14% of G₀W₀'s gap). DD-PBE0's and HISS's differed from the RPA's by 2 and 5% of it (root mean squares), though their gaps are 17% wider.", "lab_check": "We found no measured thermodynamic level or formation energy of this defect in an amorphous film, so those and their trends with composition are unchecked. In crystalline ZnO, each method makes the vacancy deep, with no stable +1 charge, as is observed. Its filled level's depth there was 32% (1.0 eV) less than its absorption peak's energy in HSE06, which misses our bar of 0.8 eV, and 9 to 11% less in DD-PBE0 and HISS. With no bar set, 53 neutral vacancies' filled levels in amorphous InGaZnO₄ were compared with the mean optical depths of states in two sorts of transistor, which were put down to vacancies only by comparison with DFT. On average HSE06's were 17 and 31% too shallow, DD-PBE0's 36 and 13% too deep, and HISS's within 15%. HSE06's gap of amorphous InGaZnO₄ is 21% under measured ones, and DD-PBE0's and HISS's are 8 to 9% over.", "cell": {"name": "cell 4", "atoms": "In7 Ga21 Zn42 O84", "side_Å": 12.47, "film's_density_g/cm³": 5.44, "defects_per_cm³": "5e+20"}, "table_in_r²SCAN": {"columns": "the O that was taken out and its metals; after a plain relaxation, the O whose place is vacant, the furthest move of an atom in Å and the energy; and the energy of the lowest minimum that was found with the first O's place vacant. Energies are in eV, over the table's lowest.", "rows": ["70 GaZn2 70 1.2 1.39 1.39", "71 InZn3 71 0.9 0.30 0.17", "72 InGaZn2 72 1.0 1.70 1.70", "73 GaZn3 73 1.1 2.19 1.71", "74 GaZn2 74 0.7 3.23 3.23", "75 Ga2Zn 75 0.8 2.71 1.86", "76 GaZn2 76 0.8 2.69 1.87", "77 Ga2Zn 77 0.7 2.60 2.60", "78 InZn2 89 2.2 0.33 2.81", "79 GaZn3 79 0.8 0.69 0.00", "80 InGaZn 80 0.6 1.99 1.98", "81 InGa2Zn 81 0.8 0.91 0.63", "82 Zn4 82 0.8 1.59 1.38", "83 GaZn2 83 1.4 1.44 0.97", "84 InGaZn2 84 0.7 1.55 1.00", "85 Zn4 85 1.6 1.87 1.78", "86 GaZn3 86 0.8 1.13 1.08", "87 InZn2 87 0.6 0.94 0.76", "88 GaZn3 88 0.8 2.42 1.88", "89 InGaZn2 89 1.0 0.72 0.33", "90 Ga2Zn2 90 0.7 0.18 0.18", "91 In2GaZn 91 1.2 0.00 0.00", "92 InGaZn 92 1.4 1.32 1.32", "93 Ga2Zn 93 0.8 2.27 2.27", "94 Ga2Zn2 95 2.5 0.87 2.24", "95 GaZn2 95 0.6 1.26 0.37", "96 Ga2Zn 96 0.9 1.77 1.09", "97 InZn2 97 0.8 0.56 0.56", "98 InGaZn2 139 1.5 0.59 1.02", "99 Ga2Zn2 99 0.7 2.17 1.09", "100 InGaZn 100 1.3 1.02 1.02", "101 Ga2Zn 101 1.3 2.17 2.03", "102 In2Zn 102 0.5 1.48 0.74", "103 In2GaZn 103 0.9 2.78 2.48", "104 Zn4 104 1.2 1.18 0.85", "105 InGaZn2 105 1.0 2.62 2.03", "106 In2GaZn 106 0.8 0.42 0.42", "107 GaZn3 107 0.9 1.93 1.91", "108 InGa2Zn 108 1.3 1.94 1.94", "109 Ga3 109 1.3 1.28 0.80", "110 In2Zn2 110 0.7 2.29 1.95", "111 GaZn2 111 1.3 2.16 2.16", "112 InGaZn2 134 2.1 0.32 none", "113 GaZn3 113 1.4 1.41 1.41", "114 Ga2Zn2 114 1.0 1.07 0.59", "115 InGaZn 115 1.1 1.57 1.57", "116 Ga2Zn 116 0.9 1.55 1.38", "117 GaZn3 117 1.1 0.69 0.69", "118 Zn4 118 1.1 1.66 1.66", "119 GaZn3 119 1.1 1.65 1.64", "120 GaZn3 120 0.9 1.46 1.45", "121 Ga2Zn 121 1.2 1.31 1.28", "122 GaZn3 84 1.4 1.00 1.36", "123 InZn2 123 0.9 0.98 0.83", "124 GaZn2 124 1.7 1.24 1.24", "125 GaZn2 79 2.2 0.69 0.59", "126 GaZn2 126 0.8 1.66 1.14", "127 InGaZn2 127 0.8 1.70 0.18", "128 Ga2Zn2 128 1.5 2.94 1.62", "129 GaZn3 129 1.1 0.61 0.53", "130 Ga2Zn2 130 1.0 1.98 1.56", "131 InZn3 131 0.9 2.54 2.54", "132 Ga2Zn2 132 0.7 1.42 1.41", "133 InGaZn 133 0.9 0.94 0.93", "134 InGaZn2 134 1.0 0.32 0.29", "135 GaZn3 135 0.9 1.71 1.71", "136 InGaZn2 136 1.2 2.54 2.54", "137 GaZn3 79 1.4 0.82 0.95", "138 Zn4 138 1.0 1.17 1.17", "139 GaZn3 139 0.7 0.83 0.35", "140 InGaZn2 123 1.7 1.15 none", "141 Zn4 141 0.7 1.36 0.24", "142 GaZn2 142 0.6 1.89 1.58", "143 InGa2 143 1.0 1.95 1.95", "144 GaZn2 144 0.6 1.53 0.88", "145 InZn3 145 1.0 0.89 0.89", "146 In2Zn2 152 1.4 1.15 0.09", "147 GaZn2 147 1.1 0.81 0.81", "148 Ga2Zn2 148 1.1 1.11 1.02", "149 GaZn3 149 1.1 1.32 1.32", "150 InGaZn2 150 0.9 1.39 1.39", "151 Ga2Zn 151 1.2 2.04 1.01", "152 InZn3 152 0.5 0.69 0.30", "153 Ga2Zn2 153 1.3 1.98 1.42"], "after_a_plain_relaxation": {"mean_eV": 1.45, "standard_deviation_eV": 0.7, "mean_by_metals_eV": {"InZn2": "0.70 at 4 sites", "In2GaZn": "1.07 at 3 sites", "InZn3": "1.11 at 4 sites", "GaZn3": "1.32 at 15 sites", "InGaZn2": "1.33 at 11 sites", "InGaZn": "1.37 at 5 sites", "Zn4": "1.47 at 6 sites", "Ga2Zn2": "1.52 at 9 sites", "GaZn2": "1.67 at 12 sites", "Ga2Zn": "2.05 at 8 sites"}}}, "cell's_gap_eV": {"r²SCAN": 1.55, "HSE06": 2.72, "DD-PBE0": 3.8, "HISS": 3.62, "HSE06, relaxed": 2.79}, "lowest_at_charge_+2": [{"site": "O 79 (GaZn3)", "its_metals_in_the_perfect_film_(and_how_many_O_each_has)": "Ga at 1.91 Å (4 O), Zn at 1.93 Å (4 O), Zn at 2.01 Å (4 O), Zn at 2.11 Å (4 O)", "film's_change": {"furthest_move": "Zn by 1.61 Å", "move_over_0.5_Å": "6 Zn, 9 O and 1 Ga", "bonds_broken": "3 In–O, 2 Ga–O and 8 Zn–O", "bonds_made": "1 In–O, 3 Ga–O and 8 Zn–O"}, "atoms_within_3.5_Å_xyz": "Zn 1.44 0.53 -1.36; Zn 0.18 -1.04 1.95; O 1.17 -1.61 -1.30; Ga -0.62 -2.10 -0.94; O -1.42 -0.66 -1.80; O 1.33 2.17 -0.28; O -0.81 -2.36 0.83; O 1.29 0.55 2.23; Zn -2.26 1.09 -1.43; O -2.26 1.78 0.39; O -1.58 -0.21 2.61; Ga 1.54 2.20 1.60; Zn -0.79 3.02 -0.21; Zn -1.61 1.85 2.31; O 0.72 1.21 -3.07; Zn 2.19 -2.62 0.05; O 1.96 -2.02 2.05", "formation_energy_eV": {"r²SCAN": 2.49, "HSE06": 2.78, "DD-PBE0": 3.73, "HISS": 3.8, "HSE06, relaxed": 2.89}, "notes": ["Here or in a minimum beside it the film itself has relaxed for good, for which 0.29 eV, from the search, was added to every method's energy."]}, {"site": "O 91 (In2GaZn)", "its_metals_in_the_perfect_film_(and_how_many_O_each_has)": "Ga at 1.95 Å (5 O), Zn at 2.05 Å (4 O), In at 2.08 Å (6 O), In at 2.24 Å (6 O)", "film's_change": {"furthest_move": "O by 1.21 Å", "move_over_0.5_Å": "3 O and 1 Zn", "bonds_broken": "1 Ga–O and 3 Zn–O", "bonds_made": "1 In–O and 1 Zn–O"}, "atoms_within_3.5_Å_xyz": "O -1.17 0.48 -1.54; In -1.95 0.14 0.46; O -0.76 -1.27 1.38; Zn 0.87 -1.95 0.67; Ga 0.18 -0.58 -2.19; O 1.51 -1.37 -1.10; In 1.17 2.22 0.90; O -0.97 2.36 0.77; O 0.97 1.15 2.65; O 2.89 0.92 0.56; Zn 3.18 -0.36 -0.93; O 1.32 0.49 -3.06; O -2.91 -1.64 -0.61; Zn -1.55 -3.00 -0.92", "formation_energy_eV": {"r²SCAN": 2.5, "HSE06": 2.7, "DD-PBE0": 3.64, "HISS": 3.59, "HSE06, relaxed": 2.8}}, {"site": "O 146 (In2Zn2)", "its_metals_in_the_perfect_film_(and_how_many_O_each_has)": "Zn at 1.95 Å (4 O), Zn at 2.03 Å (4 O), In at 2.16 Å (6 O), In at 2.22 Å (5 O)", "film's_change": {"furthest_move": "O by 1.51 Å", "move_over_0.5_Å": "8 O and 5 Zn", "bonds_broken": "2 Ga–O and 4 Zn–O", "bonds_made": "2 In–O and 4 Zn–O"}, "atoms_within_3.5_Å_xyz": "O -0.05 0.86 1.36; Zn 1.35 -0.52 1.00; O -0.82 1.29 -1.60; In -1.37 -0.74 1.82; In 0.02 2.46 -0.18; O 1.13 -2.21 0.00; Zn 0.45 -2.18 -1.86; Zn -2.31 0.11 -1.93; O -1.78 -2.38 0.52; O 0.62 -1.28 2.69; O -0.82 -1.14 -2.82; O 3.11 0.16 0.58; Zn 0.13 0.59 -3.21; O -3.07 0.51 1.29", "formation_energy_eV": {"r²SCAN": 2.58, "HSE06": 2.73, "DD-PBE0": 3.65, "HISS": 3.52, "HSE06, relaxed": 2.82}}], "lowest_at_charge_0,_from_204_starts": [{"site": "O 123 (InZn2)", "trapped_electrons": {"of_the_highest_filled_level": "In with 3 O has 20% (and gains 0.76 e), Zn with 3 O has 17% (and gains 0.38 e)", "closest_of_those_metals": "In–Zn at 2.60 Å, against 3.37 in the perfect film"}, "film's_change": {"furthest_move": "Zn by 0.89 Å", "move_over_0.5_Å": "1 Zn, 1 O and 1 In", "bonds_broken": "1 In–O and 2 Zn–O", "bonds_made": "1 Zn–O"}, "atoms_within_3.5_Å_xyz": "Zn -1.39 -0.45 0.23; In 0.39 0.76 -1.24; Zn -0.72 1.28 2.30; O -1.42 -2.21 1.06; O 2.09 2.08 -0.27; O 0.55 -0.12 2.99; O -2.23 0.07 2.13; O -0.80 2.57 -1.56; O -2.97 -0.54 -0.93; O 1.86 0.48 -2.65; O -0.58 -0.90 -3.19; Zn 3.30 0.66 0.14", "formation_energy_eV": {"r²SCAN": 2.79, "HSE06": 2.59, "DD-PBE0": 2.65, "HISS": 2.92, "HSE06, relaxed": 2.54}}, {"site": "O 71 (InZn3)", "trapped_electrons": {"of_the_highest_filled_level": "In with 3 O has 30% (and gains 0.90 e), Zn with 3 O has 12% (and gains 0.23 e)", "closest_of_those_metals": "In–Zn at 2.82 Å, against 3.33 in the perfect film"}, "film's_change": {"furthest_move": "In by 0.78 Å", "move_over_0.5_Å": "2 In and 1 Zn", "bonds_broken": "3 In–O", "bonds_made": "1 In–O"}, "atoms_within_3.5_Å_xyz": "In -0.49 -0.93 -0.85; Zn 0.74 -1.38 1.64; Zn -0.68 2.02 -1.32; Zn 1.76 1.57 0.89; O 0.26 2.63 0.34; O 1.97 0.01 1.99; O -1.90 0.55 -2.01; O 0.62 -2.52 -1.69; O -2.06 -2.40 -0.52; O 3.15 0.82 -0.30; O 1.30 2.16 -2.19; Zn 3.34 -0.87 0.56", "formation_energy_eV": {"r²SCAN": 2.97, "HSE06": 2.75, "DD-PBE0": 2.82, "HISS": 3.1, "HSE06, relaxed": 2.78}}], "level_(+2/0)_from_the_conduction_edge_eV": {"r²SCAN": 0.15, "HSE06": -0.05, "DD-PBE0": -0.5, "HISS": -0.3, "HSE06, relaxed": -0.13}, "methods_agree_on_its_sign": false, "notes": ["The defect was undone at 61 minima of charge +2, and gains of up to 0.80 eV were added back at 29 of all 567."], "run_times": ["rough r²SCAN relaxations of a search, in our DFT code, 84 runs (153 to 154 atoms): 46 to 661 s each on 8 vCPUs (AMD EPYC, Intel Xeon).", "relaxations with a learned potential, and not DFT, 2 runs (153 atoms): 48 to 79 s each on one shared H100.", "anneals by molecular dynamics, and relaxations with a learned potential, and not DFT, 2 runs (153 atoms): 206 s each on one shared H100.", "r²SCAN single points at the search's sites, with the search for lower states, in our DFT code, 6 runs (153 atoms): 62 to 105 s each on one H200.", "rough r²SCAN relaxations of a search, in our DFT code, 26 runs (153 atoms): 26 to 74 s each on one H200.", "r²SCAN relaxation and single point, in our DFT code, 10 runs (153 to 154 atoms): 13 to 21 s each on one H200.", "single points in HSE06, DD-PBE0, HISS, with the search for lower states, in our DFT code, 19 runs (153 to 154 atoms): 35 to 69 s each on one H200.", "HSE06 relaxation and single point, in our DFT code, 10 runs (153 to 154 atoms): 21 to 28 s each on one H200.", "single points in r²SCAN, HSE06, DD-PBE0, HISS, with the search for lower states, in our DFT code (154 atoms): 100 s on one H200.", "single points in HSE06, with the search for lower states, in our DFT code (154 atoms): 30 s on one H200.", "the whole cell's rough r²SCAN force constants, by finite differences, in our DFT code, 16 runs (153 atoms): 102 to 135 s each on one H200.", "r²SCAN saddle search and single point, in our DFT code, 9 runs (153 atoms): 13 to 20 s each on one H200.", "HSE06 saddle search and single point, in our DFT code, 9 runs (153 atoms): 24 to 38 s each on one H200.", "the molecule O₂ in each method, in our DFT code (2 atoms): 270 s on 8 vCPUs (AMD EPYC)."]}